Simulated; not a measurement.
{"formula": "LiCuP3O9", "space_group": "P2_12_12_1", "property": "Bader charges", "method": {"name": "r²SCAN+U (U = 3 eV on Cu), with Bader's analysis of the density", "program": "our DFT code", "known_error": "In our tests on over 100 crystals, our DFT code's and VASP's mean charges of an element differed by 0.01 e in the median, and by about 0.3 e at most, in perchlorates, where our DFT code's match a calculation with all the electrons."}, "notes": ["Sites are numbered by element in the order of the structure's list, and are given only where an element's atoms differ by 0.05 e or more.", "A Bader charge is not an oxidation state: in a salt it's usually smaller, and in an alloy it also counts how the atoms share the space.", "Our own script averages the atoms' charges, and gives any maximum of the density on a bond between two like atoms of a non-metal or metalloid to those atoms.", "The remaining notes are on the crystal's structure and ground state.", "In our tests on ten oxides and oxychlorides of divalent Cu, the gap in r²SCAN with a U missed measured ones by 0.4 eV on average, and was from 1.0 too narrow to 0.4 too wide.", "r²SCAN+U can choose the wrong magnetic order, or give one to a crystal that really has none."], "caution": "The crystal's structure or ground state is in some doubt; see the notes after the results.", "structure": {"cell": {"a": 8.202, "b": 8.625, "c": 8.714}, "sites": [["Li", "4a", 0.121, 0.0857, 0.1112], ["Cu", "4a", 0.0969, 0.8619, 0.3831], ["P", "4a", 0.0453, 0.6856, 0.0512], ["P", "4a", 0.0676, 0.0597, 0.7332], ["P", "4a", 0.2231, 0.5735, 0.5637], ["O", "4a", 0.0305, 0.2005, 0.6174], ["O", "4a", 0.0615, 0.0858, 0.3489], ["O", "4a", 0.0872, 0.8422, 0.1074], ["O", "4a", 0.1112, 0.5229, 0.7037], ["O", "4a", 0.1198, 0.6381, 0.4371], ["O", "4a", 0.1279, 0.9248, 0.6443], ["O", "4a", 0.1392, 0.3278, 0.1196], ["O", "4a", 0.1663, 0.1196, 0.8652], ["O", "4a", 0.2098, 0.5907, 0.0117]], "relaxed_in": "r²SCAN+U (U = 3 eV on Cu)", "starting_structure": "a measured one from the Crystallography Open Database"}, "values": {"mean_charges_e": {"Li": 0.92, "Cu": 1.37, "P": 3.88, "O": -1.55}, "charges_of_unlike_sites_e": {"O1": -1.59, "O2": -1.51, "O3": -1.54, "O4": -1.6, "O5": -1.51, "O6": -1.55, "O7": -1.51, "O8": -1.51, "O9": -1.6}, "mean_basin_volumes_Å3": {"Li": 3.1, "Cu": 9.1, "P": 2.8, "O": 14.8}}, "ground_state": {"method": "r²SCAN+U", "program": "our DFT code", "energy_above_hull_meV_per_atom": 0, "magnetic_order": "antiferromagnetic", "kind_of_order_is_decided_in_this_method": false}, "notes_on_the_results": {"notes": ["The remaining notes are on the crystal's structure and ground state.", "The magnetic order is undecided, since the lowest states are too close to rank with confidence.", "The gap depends on the order: in r²SCAN+U and on the same k-points, another state, with a net moment of 1.0 μB per formula unit, has a gap that is 0.08 eV narrower."]}, "run_times": {"this_property": ["Our DFT code, r²SCAN+U single point with Bader charges (56 atoms, 72 k-points, spin-polarised): 3.4 min on 16 vCPUs (AMD EPYC)."]}}